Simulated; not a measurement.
{"formula": "La2MgNi3Sn4", "space_group": "P-4m2", "property": "optical response and colour of a metal", "method": {"name": "r²SCAN", "program": "dft", "known_error": "In our tests on 21 metals, its reflectance near 633 nm missed the measured one by 4 percentage points in the median, but by 19 to 28 in copper, TiN and AuAl₂, and in an earlier test by 38 in VN."}, "notes": ["The spectrum is that of independent particles, without local fields or spin–orbit coupling. The free electrons' damping isn't calculated, but taken as 0.1 eV. The transitions between bands are smeared by 0.1 eV, and their lifetimes, which would smooth peaks and dips, are left out.", "A reflectance is a flat surface's at normal incidence, and the colour is that of its mirror reflection in daylight. They and ε are means over polarisations. The film is free-standing and has that mean ε, and the sunlight is AM1.5G. The sphere is far smaller than the wavelength, and a value for a range is a mean over photon energy.", "r²SCAN misplaces the f levels of La, so the transitions from or to them are unreliable.", "The lowest plasmon is taken as the first energy at which ε₁ rises through zero with an ε₂ under 2, or under 5 if that zero is sharp. The strongest peak of energy loss can lie far higher. Over 8 eV ε₁ often grazes zero, so the plasmon can be many eV wide, and another zero could have counted. Its energy hasn't been tested against measurement."], "values": {"unscreened_plasma_energy_of_free_electrons_eV": 4.07, "least_unscreened_plasma_energy_over_polarisations_eV": 3.12, "polarisation_of_plasmon_and_onset": "across c", "lowest_plasmon_eV": 13.49, "interband_onset_eV": null, "reflectance_percent": {"450 nm": 44, "550 nm": 47, "633 nm": 46, "650 nm": 46}, "permittivity_at_633_nm": {"ε1": 3.1, "ε2": 15}, "interband_ε2": {"0.5 eV": 41, "0.75 eV": 29, "1 eV": 19, "1.25 eV": 16, "1.5 eV": 17, "2 eV": 15, "3 eV": 11, "5 eV": 8.5}, "colour_CIELAB": {"L*": 74, "a*": -1, "b*": 3, "C*": 3}, "sunlight_absorbed_by_an_opaque_piece_percent": 48, "daylight_through_a_10_nm_film_percent": 30, "width_of_hyperbolic_range_eV": 0.0, "absorption_of_a_small_sphere_in_water_um2_per_um3": {"400 to 700 nm": 17, "700 to 1350 nm": 8.0}, "mean_interband_ε2_from_800_to_2500_nm": 23}, "structure": {"cell": {"a": 4.462, "c": 10.828}, "sites": [["La", "2g", 0, 0.5, 0.2584], ["Mg", "1a", 0, 0, 0], ["Ni", "1b", 0.5, 0.5, 0], ["Ni", "2g", 0, 0.5, 0.6188], ["Sn", "1c", 0.5, 0.5, 0.5], ["Sn", "1d", 0, 0, 0.5], ["Sn", "2g", 0, 0.5, 0.8528]], "relaxed_in": "r²SCAN", "starting_structure": "a calculated one from the Alexandria database"}, "ground_state": {"method": "r²SCAN", "program": "dft", "energy_above_hull_meV_per_atom": 38, "magnetic_order": "none"}, "notes_on_the_results": {"notes": ["The free electrons' plasma energy is 4.07 eV (4.5 across c and 3.1 along c). The plasmon is given for light polarised across c, where the crystal conducts best. That polarisation's ε₁ first rises through zero at 1.27 eV, but with an ε₂ of 17 that is too damped to count as a plasmon. The lowest zero that is sharp, or has little loss, is the plasmon at 13.49 eV.", "For light polarised across c, the ε₂ of the transitions between bands is already over 1 at 0.3 eV, the lowest energy that is looked at, so no onset is given. A clear window, in which it stays under 1 just above the plasmon, is looked for only where the plasmon lies under 5 eV.", "The absorption of a small sphere of it in water has no strong, clear peak between 0.5 and 5 eV, but rises to 60 μm² per μm³ by 5 eV. The sphere's plasmon needs ε₁ near −3.5 and a small ε₂.", "From 3.91 eV to 4.10 eV, ε₁ is negative for one polarisation and positive for another, and that is the widest of several such stretches. But to count as hyperbolic it has to be larger in size than ε₂ in both, and no such range is 0.05 eV wide. Within that stretch it comes nearest at 4.05 eV, where ε is −1.3 + 14i across c and 1.1 + 13i along c."]}, "run_times": {"this_property": ["r²SCAN single point with independent-particle optics (10 atoms, 294 k-points, 147-point k-mesh for the optics, 174 bands, k·p interpolation between the k-points): 2.4 min on 4 vCPUs (AMD EPYC)."]}}